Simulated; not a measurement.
{"material": "amorphous Ti₀.₈Nb₀.₂O₂.₁ on SiGe₃", "family": "amorphous insulators on silicon, germanium and other cubic channels", "design": {"channel": "SiGe3", "host": "Ti", "guest": "Nb", "share": 0.2, "nitrogen": 0}, "what": "one periodic stack of amorphous Ti₀.₈Nb₀.₂O₂.₁ and SiGe₃(001), with two interfaces", "formula": "Nb8Ti32Ge64O100Si24", "method": "A stack is periodic, with two abrupt interfaces on SiGe₃(001), and has no native oxide, interlayer, hydrogen or fixed charge. The insulator has just enough extra anions to take the electrons of the faces' cut bonds. The channel is an unstrained, ordered cell of eight atoms, and not a random alloy. The insulator was melted and quenched between the faces by the learned potential PET-MAD, with every mass set to 25 u, under restraints that keep the channel whole, its back bonds free of anions, the anions apart and the film unpolarised. Then r²SCAN relaxed it for up to about eight steps at one k-point, with the channel's inner planes held, and lined up the two sides by the potentials at their atoms. The insulator's edges are medians over 6 cells of the glass alone, which PET-MAD quenched and r²SCAN relaxed. They are from PBE0 with 1/ε∞ of exact exchange, in one snapshot of PET-MAD's zero-point and 300 K vibrations. The channel's edges are HSE06's at r²SCAN's lattice, with the valence edge raised as spin–orbit coupling raises r²SCAN's. The code is our DFT code, but for the channel's lattice and spin–orbit shift and the glass's ε∞, which are VASP's.", "check_against_measurements": {"summary": "This method failed its check, against internal photoemission from one group on 12 channels and photoemission from seven groups on silicon. Between channels, a change in the insulator's conduction edge over the channel's valence edge was 0.68 eV off (root mean square), where 0.5 was allowed and predicting no change gives 0.70. A change of insulator was 0.69 eV off for electrons, against 0.64, and 0.87 for holes, against 0.92. Without silica, both were about twice as far off as predicting no change. Against internal photoemission, the conduction edges of insulators other than silica lay 0.5 eV too low on silicon, on average, and 0.5 eV too high on germanium. Barriers for holes were 0.7 eV too high on average, and Al₂O₃'s and HfO₂'s on silicon 0.9 to 2.3 eV too high. Nine of the alloy channels weren't compared, SiGe among them. The channel's gap, which the barrier for electrons subtracts, is unchecked, as are the density, the permittivity and the bonds.", "properties": {}}, "caveats": ["The potential feels no long-range field, and it sets where the ions near the interface end up, and so the interface's dipole. Melting eight pairs again in r²SCAN moved their mean barriers by up to 0.7 eV, and the standard errors leave that out.", "A stack has a gap if r²SCAN gives it over 0.3 eV at its one k-point. The others are averaged in, and the mean is unsound if they are the majority.", "By our own rule, a cell is partly crystallised if its cations' strongest Bragg peak is over half a perfect crystal's. Glassy ones have 0.15 to 0.4 of it, and some lie between.", "The hybrid's gaps of these glasses can miss those of real films by about 2 eV either way. Silica's is 9.9 eV against a measured 8.9 (Afanas'ev and Stesmans, 2000)."], "this_stack": {"electron_barrier_ev": 0.562, "hole_barrier_ev": 3.291, "r2scan_gap_at_one_k_point_ev": 0.762}, "mean_of_all_stacks": {"electron_barrier_ev": 0.629, "hole_barrier_ev": 3.224, "percent_with_a_gap": 100.0}, "partly_crystallised": false, "strongest_bragg_peak_of_the_cations": 0.248, "mean_atom_of_the_channel_faces": {"bonds_to_insulator_anions": 2.062, "bonds_to_insulator_cations": 0.0, "bonds_along_the_face": 0.0, "share_with_under_four_bonds": 0.0}, "largest_force_left_ev_angstrom": 0.05, "quench_ps": 14.7, "structure_from_learned_potential": {"lattice_angstrom": [[11.229, 0.0, 0.0], [0.0, 11.229, 0.0], [0.0, 0.0, 32.288]], "sites_fractional": [["Ge", 0.9801, 0.9854, 0.4282], ["Ge", 0.2656, 0.281, 0.4299], ["Ge", 0.9866, 0.5007, 0.4397], ["Ge", 0.2783, 0.7683, 0.4286], ["Ge", 0.4937, 0.9753, 0.4333], ["Ge", 0.7754, 0.2846, 0.4362], ["Ge", 0.474, 0.4922, 0.4269], ["Ge", 0.7653, 0.769, 0.434], ["Ge", 0.3755, 0.1235, 0.3932], ["Ge", 0.3691, 0.6258, 0.3822], ["Ge", 0.8689, 0.1332, 0.3901], ["Ge", 0.8729, 0.6247, 0.3918], ["Si", 0.1216, 0.3908, 0.3911], ["Si", 0.1292, 0.8778, 0.3902], ["Si", 0.6309, 0.3847, 0.3919], ["Si", 0.6285, 0.8737, 0.3884], ["Si", 0.2507, 0.0015, 0.3487], ["Si", 0.243, 0.4988, 0.3454], ["Si", 0.7486, 0.0024, 0.348], ["Si", 0.7503, 0.5025, 0.3482], ["Ge", 0.003, 0.2552, 0.349], ["Ge", 0.0029, 0.7501, 0.349], ["Ge", 0.5054, 0.2518, 0.3503], ["Ge", 0.5047, 0.7522, 0.3458], ["Ge", 0.1264, 0.1236, 0.3043], ["Ge", 0.3736, 0.3764, 0.3043], ["Ge", 0.1264, 0.6236, 0.3043], ["Ge", 0.3736, 0.8764, 0.3043], ["Ge", 0.6264, 0.1236, 0.3043], ["Ge", 0.8736, 0.3764, 0.3043], ["Ge", 0.6264, 0.6236, 0.3043], ["Ge", 0.8736, 0.8764, 0.3043], ["Ge", 0.0014, 0.9986, 0.2599], ["Ge", 0.2486, 0.2514, 0.2599], ["Ge", 0.0014, 0.4986, 0.2599], ["Ge", 0.2486, 0.7514, 0.2599], ["Ge", 0.5014, 0.9986, 0.2599], ["Ge", 0.7486, 0.2514, 0.2599], ["Ge", 0.5014, 0.4986, 0.2599], ["Ge", 0.7486, 0.7514, 0.2599], ["Ge", 0.3736, 0.1236, 0.2164], ["Ge", 0.3736, 0.6236, 0.2164], ["Ge", 0.8736, 0.1236, 0.2164], ["Ge", 0.8736, 0.6236, 0.2164], ["Si", 0.1264, 0.3764, 0.2164], ["Si", 0.1264, 0.8764, 0.2164], ["Si", 0.6264, 0.3764, 0.2164], ["Si", 0.6264, 0.8764, 0.2164], ["Si", 0.2486, 0.9986, 0.1739], ["Si", 0.2486, 0.4986, 0.1739], ["Si", 0.7486, 0.9986, 0.1739], ["Si", 0.7486, 0.4986, 0.1739], ["Ge", 0.0014, 0.2514, 0.1739], ["Ge", 0.0014, 0.7514, 0.1739], ["Ge", 0.5014, 0.2514, 0.1739], ["Ge", 0.5014, 0.7514, 0.1739], ["Ge", 0.1264, 0.1236, 0.1304], ["Ge", 0.3736, 0.3764, 0.1304], ["Ge", 0.1264, 0.6236, 0.1304], ["Ge", 0.3736, 0.8764, 0.1304], ["Ge", 0.6264, 0.1236, 0.1304], ["Ge", 0.8736, 0.3764, 0.1304], ["Ge", 0.6264, 0.6236, 0.1304], ["Ge", 0.8736, 0.8764, 0.1304], ["Ge", 0.0041, 0.9991, 0.0846], ["Ge", 0.2467, 0.2471, 0.0844], ["Ge", 0.9957, 0.504, 0.0841], ["Ge", 0.2448, 0.7527, 0.0856], ["Ge", 0.5015, 0.9994, 0.0835], ["Ge", 0.749, 0.2488, 0.0857], ["Ge", 0.5039, 0.4982, 0.0879], ["Ge", 0.7441, 0.7507, 0.0834], ["Ge", 0.3678, 0.1158, 0.0386], ["Ge", 0.3731, 0.6213, 0.0468], ["Ge", 0.8714, 0.1159, 0.0412], ["Ge", 0.8563, 0.6159, 0.0372], ["Si", 0.1226, 0.3782, 0.043], ["Si", 0.1272, 0.8779, 0.0398], ["Si", 0.6375, 0.3887, 0.0455], ["Si", 0.6284, 0.8796, 0.0379], ["Si", 0.2723, 0.9643, 0.9935], ["Si", 0.2754, 0.4761, 0.0062], ["Si", 0.7694, 0.9847, 0.9938], ["Si", 0.7859, 0.48, 0.9805], ["Ge", 0.9735, 0.2724, 0.0007], ["Ge", 0.97, 0.7746, 0.001], ["Ge", 0.491, 0.2749, 0.0075], ["Ge", 0.4802, 0.7572, 0.0009], ["O", 0.7879, 0.2727, 0.9076], ["Ti", 0.3952, 0.3014, 0.8807], ["O", 0.0175, 0.7178, 0.9524], ["O", 0.7958, 0.9957, 0.7479], ["Ti", 0.8679, 0.8385, 0.6106], ["Ti", 0.9998, 0.6214, 0.6502], ["O", 0.3687, 0.1616, 0.8495], ["O", 0.3339, 0.074, 0.6127], ["O", 0.0101, 0.2626, 0.7219], ["Ti", 0.8587, 0.1542, 0.7391], ["O", 0.3691, 0.9799, 0.7878], ["O", 0.0459, 0.8358, 0.5105], ["O", 0.8086, 0.7811, 0.7342], ["O", 0.5504, 0.2325, 0.9577], ["O", 0.4143, 0.1966, 0.69], ["O", 0.0129, 0.1869, 0.5459], ["Ti", 0.8873, 0.9038, 0.7014], ["Ti", 0.9996, 0.3268, 0.5832], ["O", 0.1896, 0.24, 0.6627], ["O", 0.1638, 0.3467, 0.563], ["O", 0.8712, 0.3911, 0.5621], ["O", 0.1166, 0.0317, 0.6479], ["O", 0.5262, 0.355, 0.7517], ["Ti", 0.7427, 0.6111, 0.8538], ["Ti", 0.7614, 0.8646, 0.7862], ["O", 0.579, 0.0106, 0.4776], ["Ti", 0.0389, 0.1808, 0.6704], ["O", 0.597, 0.5781, 0.8744], ["O", 0.3746, 0.8666, 0.9847], ["O", 0.4929, 0.5979, 0.4664], ["O", 0.2766, 0.6146, 0.8651], ["O", 0.923, 0.6006, 0.6986], ["O", 0.2415, 0.383, 0.8695], ["Ti", 0.1775, 0.2016, 0.5283], ["Ti", 0.8185, 0.5071, 0.6], ["O", 0.9756, 0.2914, 0.8575], ["O", 0.3805, 0.9539, 0.8729], ["O", 0.2688, 0.3413, 0.7365], ["O", 0.4347, 0.3186, 0.6018], ["O", 0.1263, 0.5212, 0.7213], ["O", 0.6154, 0.9123, 0.8088], ["Ti", 0.3221, 0.4088, 0.5742], ["Ti", 0.982, 0.0135, 0.5275], ["O", 0.2897, 0.5336, 0.606], ["Ti", 0.2191, 0.6799, 0.5988], ["O", 0.0367, 0.7151, 0.8672], ["O", 0.7584, 0.824, 0.569], ["O", 0.1404, 0.2581, 0.7987], ["O", 0.9945, 0.9365, 0.5834], ["Nb", 0.6531, 0.1797, 0.9165], ["O", 0.8691, 0.8836, 0.4438], ["O", 0.8882, 0.3824, 0.4546], ["Nb", 0.2666, 0.6108, 0.7204], ["Ti", 0.1574, 0.976, 0.5969], ["O", 0.7075, 0.3653, 0.8085], ["O", 0.5174, 0.723, 0.5374], ["Ti", 0.4377, 0.1716, 0.5806], ["O", 0.5497, 0.3833, 0.6723], ["O", 0.2634, 0.7848, 0.7183], ["O", 0.0127, 0.277, 0.9463], ["O", 0.0774, 0.6631, 0.5752], ["Ti", 0.555, 0.3132, 0.8066], ["O", 0.5591, 0.2888, 0.8753], ["O", 0.7609, 0.4367, 0.6453], ["O", 0.6008, 0.0622, 0.8783], ["O", 0.8673, 0.8851, 0.9807], ["O", 0.2538, 0.9968, 0.7058], ["Ti", 0.6922, 0.3946, 0.6945], ["Ti", 0.4274, 0.3541, 0.7084], ["O", 0.4199, 0.3988, 0.8242], ["O", 0.337, 0.5981, 0.7729], ["O", 0.6548, 0.4837, 0.9588], ["O", 0.8091, 0.7023, 0.8922], ["Ti", 0.6793, 0.7122, 0.5377], ["O", 0.3813, 0.377, 0.4467], ["O", 0.109, 0.0398, 0.7839], ["Ti", 0.2953, 0.5103, 0.8195], ["O", 0.2273, 0.5422, 0.9647], ["O", 0.2274, 0.8455, 0.6183], ["O", 0.9581, 0.2374, 0.6281], ["O", 0.3709, 0.5191, 0.6924], ["O", 0.1512, 0.4792, 0.8004], ["O", 0.1283, 0.082, 0.8676], ["O", 0.2255, 0.0037, 0.9482], ["Ti", 0.9344, 0.3606, 0.9075], ["O", 0.1626, 0.6714, 0.6606], ["O", 0.748, 0.6827, 0.8009], ["O", 0.505, 0.6862, 0.9522], ["Ti", 0.0281, 0.779, 0.8172], ["Ti", 0.5396, 0.5496, 0.926], ["Nb", 0.2279, 0.5099, 0.9059], ["Ti", 0.865, 0.3632, 0.8162], ["O", 0.2499, 0.6848, 0.474], ["O", 0.7157, 0.5218, 0.7299], ["O", 0.0326, 0.5812, 0.4836], ["O", 0.2741, 0.7171, 0.5466], ["O", 0.5538, 0.1525, 0.8007], ["O", 0.9926, 0.4798, 0.6211], ["O", 0.0589, 0.4979, 0.9017], ["O", 0.7267, 0.7207, 0.4835], ["Ti", 0.1128, 0.6993, 0.5161], ["O", 0.3422, 0.2171, 0.539], ["O", 0.9291, 0.0694, 0.6941], ["O", 0.7131, 0.5738, 0.5629], ["O", 0.7227, 0.0586, 0.9539], ["O", 0.3871, 0.868, 0.4497], ["O", 0.852, 0.4873, 0.8574], ["Ti", 0.1495, 0.8519, 0.6796], ["O", 0.3775, 0.4923, 0.5307], ["O", 0.9837, 0.6679, 0.7815], ["O", 0.1796, 0.8125, 0.7991], ["O", 0.8228, 0.0309, 0.5237], ["Nb", 0.4982, 0.0193, 0.8313], ["Nb", 0.8483, 0.6081, 0.7502], ["Ti", 0.0514, 0.1572, 0.823], ["O", 0.8643, 0.6668, 0.6181], ["O", 0.8987, 0.1943, 0.794], ["Nb", 0.2749, 0.0694, 0.8947], ["O", 0.0501, 0.8821, 0.7229], ["O", 0.9919, 0.8102, 0.6557], ["O", 0.1866, 0.2399, 0.4748], ["O", 0.1767, 0.0377, 0.5441], ["Nb", 0.1193, 0.3736, 0.7535], ["O", 0.7082, 0.2259, 0.481], ["O", 0.5803, 0.1274, 0.5572], ["Ti", 0.2945, 0.1174, 0.6679], ["Ti", 0.956, 0.6413, 0.9094], ["O", 0.8757, 0.5055, 0.9412], ["O", 0.7943, 0.9086, 0.6535], ["Ti", 0.3993, 0.6425, 0.5114], ["O", 0.4074, 0.4575, 0.9149], ["Nb", 0.226, 0.939, 0.7645], ["O", 0.8305, 0.3493, 0.9961], ["O", 0.0271, 0.0504, 0.4747], ["O", 0.7552, 0.2521, 0.7163], ["Ti", 0.6744, 0.0964, 0.5124], ["O", 0.8944, 0.8834, 0.8154], ["O", 0.3768, 0.3799, 0.9936], ["O", 0.3256, 0.2096, 0.9223], ["O", 0.9204, 0.444, 0.7719]]}, "structure_after_r2scan": {"lattice_angstrom": [[11.229, 0.0, 0.0], [0.0, 11.229, 0.0], [0.0, 0.0, 32.288]], "sites_fractional": [["Ge", 0.9846, 0.9844, 0.429], ["Ge", 0.2684, 0.2796, 0.4301], ["Ge", 0.9882, 0.4945, 0.4395], ["Ge", 0.2818, 0.7677, 0.4297], ["Ge", 0.4936, 0.9737, 0.4334], ["Ge", 0.7784, 0.2827, 0.4372], ["Ge", 0.4759, 0.4868, 0.4278], ["Ge", 0.7694, 0.7729, 0.4341], ["Ge", 0.377, 0.1227, 0.3939], ["Ge", 0.3727, 0.6242, 0.3838], ["Ge", 0.8725, 0.1322, 0.3913], ["Ge", 0.8742, 0.624, 0.3932], ["Si", 0.1255, 0.3892, 0.3916], ["Si", 0.1318, 0.8765, 0.3911], ["Si", 0.6335, 0.3823, 0.3931], ["Si", 0.6305, 0.8751, 0.3892], ["Si", 0.2517, 0.0014, 0.3486], ["Si", 0.2448, 0.5003, 0.3455], ["Si", 0.7503, 0.0033, 0.3479], ["Si", 0.7506, 0.5022, 0.3484], ["Ge", 0.0043, 0.2559, 0.3488], ["Ge", 0.0037, 0.7499, 0.3491], ["Ge", 0.5063, 0.252, 0.3502], ["Ge", 0.5063, 0.7529, 0.346], ["Ge", 0.1264, 0.1236, 0.3043], ["Ge", 0.3736, 0.3764, 0.3043], ["Ge", 0.1264, 0.6236, 0.3043], ["Ge", 0.3736, 0.8764, 0.3043], ["Ge", 0.6264, 0.1236, 0.3043], ["Ge", 0.8736, 0.3764, 0.3043], ["Ge", 0.6264, 0.6236, 0.3043], ["Ge", 0.8736, 0.8764, 0.3043], ["Ge", 0.0014, 0.9986, 0.2599], ["Ge", 0.2486, 0.2514, 0.2599], ["Ge", 0.0014, 0.4986, 0.2599], ["Ge", 0.2486, 0.7514, 0.2599], ["Ge", 0.5014, 0.9986, 0.2599], ["Ge", 0.7486, 0.2514, 0.2599], ["Ge", 0.5014, 0.4986, 0.2599], ["Ge", 0.7486, 0.7514, 0.2599], ["Ge", 0.3736, 0.1236, 0.2164], ["Ge", 0.3736, 0.6236, 0.2164], ["Ge", 0.8736, 0.1236, 0.2164], ["Ge", 0.8736, 0.6236, 0.2164], ["Si", 0.1264, 0.3764, 0.2164], ["Si", 0.1264, 0.8764, 0.2164], ["Si", 0.6264, 0.3764, 0.2164], ["Si", 0.6264, 0.8764, 0.2164], ["Si", 0.2486, 0.9986, 0.1739], ["Si", 0.2486, 0.4986, 0.1739], ["Si", 0.7486, 0.9986, 0.1739], ["Si", 0.7486, 0.4986, 0.1739], ["Ge", 0.0014, 0.2514, 0.1739], ["Ge", 0.0014, 0.7514, 0.1739], ["Ge", 0.5014, 0.2514, 0.1739], ["Ge", 0.5014, 0.7514, 0.1739], ["Ge", 0.1264, 0.1236, 0.1304], ["Ge", 0.3736, 0.3764, 0.1304], ["Ge", 0.1264, 0.6236, 0.1304], ["Ge", 0.3736, 0.8764, 0.1304], ["Ge", 0.6264, 0.1236, 0.1304], ["Ge", 0.8736, 0.3764, 0.1304], ["Ge", 0.6264, 0.6236, 0.1304], ["Ge", 0.8736, 0.8764, 0.1304], ["Ge", 0.0041, 0.9989, 0.0856], ["Ge", 0.2487, 0.2456, 0.0851], ["Ge", 0.9963, 0.5031, 0.0848], ["Ge", 0.2458, 0.7521, 0.0864], ["Ge", 0.5012, 0.9981, 0.0844], ["Ge", 0.748, 0.2513, 0.0861], ["Ge", 0.5035, 0.4975, 0.0884], ["Ge", 0.7464, 0.748, 0.0842], ["Ge", 0.371, 0.1164, 0.0388], ["Ge", 0.3722, 0.6198, 0.047], ["Ge", 0.8712, 0.1168, 0.0425], ["Ge", 0.8608, 0.6161, 0.0375], ["Si", 0.1248, 0.377, 0.0442], ["Si", 0.1299, 0.8791, 0.0411], ["Si", 0.6415, 0.3952, 0.0451], ["Si", 0.6287, 0.8761, 0.0399], ["Si", 0.2752, 0.9638, 0.9962], ["Si", 0.2766, 0.4726, 0.0069], ["Si", 0.7705, 0.9798, 0.9977], ["Si", 0.7849, 0.4768, 0.9842], ["Ge", 0.9778, 0.2706, 0.0028], ["Ge", 0.9749, 0.774, 0.0041], ["Ge", 0.4961, 0.2762, 0.0108], ["Ge", 0.4826, 0.7546, 0.0027], ["O", 0.7897, 0.263, 0.912], ["Ti", 0.4004, 0.2877, 0.8884], ["O", 0.0172, 0.7141, 0.9548], ["O", 0.8015, 0.9781, 0.749], ["Ti", 0.8677, 0.8274, 0.6117], ["Ti", 0.9984, 0.6073, 0.65], ["O", 0.3703, 0.1481, 0.8534], ["O", 0.341, 0.0609, 0.6135], ["O", 0.0187, 0.2447, 0.7243], ["Ti", 0.8652, 0.1363, 0.7405], ["O", 0.3698, 0.9605, 0.7912], ["O", 0.0437, 0.827, 0.5128], ["O", 0.8189, 0.7632, 0.7355], ["O", 0.5636, 0.2388, 0.9609], ["O", 0.421, 0.1766, 0.6919], ["O", 0.0105, 0.1715, 0.5478], ["Ti", 0.8936, 0.8869, 0.7024], ["Ti", 0.9986, 0.3078, 0.5825], ["O", 0.1969, 0.2234, 0.6648], ["O", 0.1593, 0.3327, 0.5623], ["O", 0.8708, 0.3765, 0.562], ["O", 0.121, 0.0176, 0.6489], ["O", 0.508, 0.337, 0.7575], ["Ti", 0.7438, 0.5986, 0.8542], ["Ti", 0.7662, 0.8472, 0.7871], ["O", 0.5788, 0.0091, 0.4784], ["Ti", 0.0457, 0.1665, 0.6719], ["O", 0.596, 0.5749, 0.874], ["O", 0.3782, 0.8666, 0.988], ["O", 0.497, 0.5888, 0.469], ["O", 0.2855, 0.5941, 0.865], ["O", 0.9295, 0.581, 0.7002], ["O", 0.2347, 0.3449, 0.8842], ["Ti", 0.1732, 0.189, 0.5268], ["Ti", 0.821, 0.4973, 0.5972], ["O", 0.9727, 0.2763, 0.8593], ["O", 0.3838, 0.9339, 0.8758], ["O", 0.2692, 0.3192, 0.7373], ["O", 0.4303, 0.3069, 0.6027], ["O", 0.1325, 0.5069, 0.7264], ["O", 0.6223, 0.8954, 0.8124], ["Ti", 0.3192, 0.3947, 0.5729], ["Ti", 0.979, 0.9934, 0.5266], ["O", 0.2791, 0.5144, 0.6066], ["Ti", 0.2172, 0.6642, 0.5989], ["O", 0.0459, 0.7105, 0.8701], ["O", 0.7569, 0.8144, 0.5711], ["O", 0.1451, 0.2412, 0.8024], ["O", 0.9921, 0.9265, 0.5853], ["Nb", 0.6555, 0.1711, 0.92], ["O", 0.8754, 0.8832, 0.4474], ["O", 0.8908, 0.3789, 0.4572], ["Nb", 0.2696, 0.5943, 0.717], ["Ti", 0.155, 0.9618, 0.5972], ["O", 0.7058, 0.3381, 0.8089], ["O", 0.5166, 0.7173, 0.5394], ["Ti", 0.4374, 0.1615, 0.5799], ["O", 0.5621, 0.362, 0.6775], ["O", 0.2687, 0.7704, 0.7174], ["O", 0.0158, 0.2748, 0.9482], ["O", 0.0749, 0.653, 0.5753], ["Ti", 0.5511, 0.2931, 0.8112], ["O", 0.5638, 0.2741, 0.8768], ["O", 0.7622, 0.4293, 0.6429], ["O", 0.5991, 0.0481, 0.8817], ["O", 0.8702, 0.8827, 0.9845], ["O", 0.2572, 0.9823, 0.7072], ["Ti", 0.7086, 0.3796, 0.6933], ["Ti", 0.4308, 0.3341, 0.7101], ["O", 0.4169, 0.3855, 0.8305], ["O", 0.3448, 0.5905, 0.7694], ["O", 0.6587, 0.4863, 0.9582], ["O", 0.8136, 0.6901, 0.8918], ["Ti", 0.6786, 0.708, 0.5371], ["O", 0.3821, 0.3744, 0.4494], ["O", 0.1128, 0.0201, 0.7875], ["Ti", 0.3135, 0.5078, 0.8169], ["O", 0.2268, 0.5322, 0.9642], ["O", 0.2243, 0.8302, 0.6196], ["O", 0.9634, 0.2276, 0.6306], ["O", 0.372, 0.4942, 0.6913], ["O", 0.1696, 0.4587, 0.8042], ["O", 0.1321, 0.0703, 0.871], ["O", 0.2262, 0.9978, 0.9505], ["Ti", 0.9349, 0.3542, 0.9094], ["O", 0.1633, 0.6538, 0.6622], ["O", 0.7491, 0.6662, 0.8007], ["O", 0.5044, 0.683, 0.9535], ["Ti", 0.0333, 0.7628, 0.819], ["Ti", 0.541, 0.5481, 0.9266], ["Nb", 0.2268, 0.4924, 0.9063], ["Ti", 0.864, 0.3432, 0.8177], ["O", 0.254, 0.6845, 0.476], ["O", 0.7245, 0.4982, 0.7327], ["O", 0.0366, 0.5734, 0.4847], ["O", 0.2738, 0.7051, 0.5484], ["O", 0.5538, 0.1332, 0.8037], ["O", 0.9936, 0.4687, 0.6211], ["O", 0.0567, 0.4921, 0.9009], ["O", 0.7265, 0.7243, 0.4839], ["Ti", 0.1143, 0.6897, 0.5161], ["O", 0.3377, 0.2076, 0.5396], ["O", 0.9382, 0.0525, 0.6962], ["O", 0.7178, 0.5679, 0.5608], ["O", 0.7203, 0.0498, 0.9572], ["O", 0.3903, 0.8653, 0.4521], ["O", 0.8435, 0.4683, 0.858], ["Ti", 0.1543, 0.8375, 0.6802], ["O", 0.3782, 0.485, 0.5323], ["O", 0.9842, 0.6436, 0.7869], ["O", 0.1833, 0.7903, 0.7984], ["O", 0.8213, 0.0185, 0.5236], ["Nb", 0.5043, 0.0003, 0.8353], ["Nb", 0.8553, 0.5904, 0.7519], ["Ti", 0.0545, 0.1403, 0.8263], ["O", 0.8641, 0.6558, 0.6191], ["O", 0.9024, 0.1747, 0.7956], ["Nb", 0.2829, 0.0537, 0.8962], ["O", 0.0559, 0.8641, 0.7244], ["O", 0.9939, 0.7969, 0.6571], ["O", 0.1853, 0.2382, 0.475], ["O", 0.1776, 0.0259, 0.5458], ["Nb", 0.1254, 0.3553, 0.7571], ["O", 0.7133, 0.2233, 0.483], ["O", 0.5828, 0.1235, 0.5579], ["Ti", 0.3014, 0.1001, 0.6685], ["Ti", 0.959, 0.6351, 0.9123], ["O", 0.8782, 0.4994, 0.9437], ["O", 0.7957, 0.893, 0.6558], ["Ti", 0.4019, 0.6357, 0.5117], ["O", 0.4132, 0.4474, 0.9168], ["Nb", 0.2301, 0.9219, 0.766], ["O", 0.8367, 0.3468, 0.9986], ["O", 0.0352, 0.0443, 0.4769], ["O", 0.765, 0.2371, 0.7171], ["Ti", 0.6758, 0.0926, 0.5122], ["O", 0.8964, 0.8642, 0.8171], ["O", 0.3783, 0.3762, 0.9957], ["O", 0.3538, 0.1814, 0.928], ["O", 0.9266, 0.4245, 0.7745]]}, "definitions": "The barrier for holes is the channel's valence edge less the insulator's, and that for electrons is the insulator's conduction edge less the channel's. By our own rule, the glass's valence edge passes over one filled level for every 20 anions, which in oxides usually puts it 0.2 to 0.7 eV under the highest, and with nitrogen can put it further. Its conduction edge passes over up to as many empty levels that are spread over fewer than ten atoms.", "run_times": ["r²SCAN and HSE06 on the channel's crystal in our DFT code (8 atoms): 227 s on 16 vCPUs (AMD EPYC).", "melt, quench and vibrations of the glass with PET-MAD, 6 runs (93 atoms): 1,350 to 1,424 s each on 4 vCPUs (AMD EPYC).", "r²SCAN relaxation of the glass in our DFT code, 6 runs (93 atoms): 85 to 488 s each on 16 vCPUs (AMD EPYC, Intel Xeon).", "levels of the glass in our DFT code, once with HSE06 and twice with dielectric-dependent PBE0, 6 runs (93 atoms): 209 to 400 s each on 16 vCPUs (AMD EPYC, Intel Xeon).", "melt and quench of the insulator on the channel with PET-MAD, 10 runs (228 atoms): 442 to 1,619 s each on 16 vCPUs (AMD EPYC, Intel Xeon).", "r²SCAN relaxation of the stack in our DFT code, 10 runs (228 atoms): 303 to 795 s each on 16 vCPUs (Intel Xeon)."]}